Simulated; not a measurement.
{"fragment": "Ni(cyclo[CCHCHCHCH])(NO)", "formula": "NiC5H4NO", "face": "NiSi(111)", "about": "Part of a network of reactions for the thermal atomic layer deposition of NiSi on itself. The slab was cut from the crystal at rev-vdW-DF2's lattice (a = 5.156, b = 3.364, c = 5.600 Å), and is 8.2 Å thick, with its lowest 57% of atoms held and Ni and Si outermost. In rev-vdW-DF2 it had the lowest surface energy, by only 1 to 3%, of 39 endings of 9 low-index faces that aren't polar, each in its smallest cell, at chemical potentials midway between those of the film's equilibria with its two neighbouring solids. In rev-vdW-DF2's tests of this slab with Cl, CO and an adatom, a finer k-mesh than the energies' moved an energy of adsorption by up to 0.01 eV (0.8%), a wider cell (where the site was the same) by 0.009 eV (0.7%), and more held layers by 0.03 eV (2.3%), where the percentages are of those energies' mean size.", "method": "Plane-wave PAW DFT. rev-vdW-DF2 made the structures and vibrations, from starts that learned potentials proposed, and r²SCAN+rVV10, optB88-vdW and RPBE are single points on those structures. optB88-vdW is close kin to rev-vdW-DF2, so their agreement shows little, and RPBE has no dispersion, so it binds large fragments too weakly. A star marks what is adsorbed. Each fragment is alone in its cell on a clean face, where a film that grows is crowded and rough. Energies are electronic, with no zero-point energy unless they say so. The slab is Ni42Si48, with its lowest 51 atoms held, in a cell of 1.16 nm² by 25 Å, with a dipole correction. Its k-mesh is 2×2 shifted for structures and 3×3 shifted for energies, which are extrapolated from a Gaussian smearing of 0.2 eV. Each energy had a search for lower electronic states. rev-vdW-DF2's also tested for a magnet, and the other methods have spin only where it found one. Free molecules and solids were relaxed in rev-vdW-DF2 too, in cells and meshes of their own, and each method has one cutoff for them and the slab. Atoms count as bonded within 1.22 times the sum of their covalent radii plus 0.1 Å, and hollows of different stacking aren't told apart. Wavenumbers are with the slab held still, so by the reduced mass the stretch of a bond to one of its atoms is too low, by up to about half where that atom is much the lighter.", "search": "The learned potential PET-MAD relaxed 112 starts, which were made by docking it at random sites. It then tried 96 changes to the lowest. Another learned potential relaxed 144 more starts. DFT relaxed 5 of the proposed structures.", "known_errors": ["Against 9 binding energies of H, O and small molecules on Ru, Rh and Ir, derived from measurements, the mean absolute error was 0.33 eV (29% of the mean size) in rev-vdW-DF2, 0.49 (43%) in r²SCAN+rVV10, 0.33 (29%) in optB88-vdW and 0.29 (25%) in RPBE. In rev-vdW-DF2, all of them were too strong. RPBE's error is mostly that of NH₃ and two alkanes, which it binds too weakly or not at all. In rev-vdW-DF2, 7 differences between them of over 0.2 eV (0.61 on average) were 25% off, and 100% had the right sign. So rev-vdW-DF2 missed our pass mark (0.2 eV and 25%, with differences under 50% off and 85% right in sign). Trends between faces are barely tested. No measured case had a halogen, a precursor or a large ligand, or was on Mo or a compound.", "In all 26 whole reactions that were checked against tabulated enthalpies (of metal halides, carbonyls and RuO₄), all four methods put the way from the gaseous precursor to the film too far uphill, by a mean 1.6 to 1.9 eV a molecule (47% to 57% of the mean size). Their spread doesn't show this error, and how it's shared among the steps is unknown.", "A random 75 early fragments were searched again, about three times as hard and from another seed. In rev-vdW-DF2 that found a state over 0.1 eV lower (3% of a mean formation energy) in 6 of them, by at most 0.8 eV. The larger ones among them had had about 50 to 65 starts on PET-MAD, where later ones have 112."], "first_starts_that_became_something_else_on_PET-MAD": {"Ni(cyclo[CCHCHCHCH])N* + O*": 9, "Ni(cyclo[CCHCHCHCH])* + NO*": 4, "Ni(NO)* + cyclo[CCHCHCHCH]*": 3, "Ni(cyclo[C(N)CHCHCHCH])* + O*": 1}, "formation_energy_eV": {"reaction": "Ni(solid) + 5 CH4(g) + NH3(g) + H2O(g) → Ni(cyclo[CCHCHCHCH])(NO)* + 10.5 H2(g)", "rev-vdW-DF2": 6.94, "r²SCAN+rVV10": 7.63, "optB88-vdW": 6.8, "RPBE": 8.94, "range": "2.14 eV, 28% of their mean size (0.83 eV without RPBE)", "signs": "agree"}, "in_rev-vdW-DF2": {"bonded": "Ni to 2 Si; C to 1 Si; N to 2 Si; O to 1 Si", "bonds_to_the_slab_Å": {"Ni1–Si(s)": [2.32, 2.38], "C2–Si(s)": [1.89], "N11–Si(s)": [1.82, 1.9], "O12–Si(s)": [1.76]}, "own_bonds_Å": {"Ni1–C2": 2.1, "Ni1–C3": 2.18, "C2–C3": 1.44, "Ni1–C5": 2.18, "C3–C5": 1.42, "Ni1–C7": 2.16, "C5–C7": 1.43, "Ni1–C9": 2.07, "C2–C9": 1.46, "C7–C9": 1.42, "Ni1–N11": 2.05, "N11–O12": 1.52}, "bader_charge_e": -2.67, "bader_charges_e": {"Ni1": 0.34, "C2": -0.74, "C3": -0.09, "C5": -0.08, "C7": -0.09, "C9": -0.11, "N11": -1.22, "O12": -0.94}, "work_function_eV": {"clean": 4.92, "with_it": 4.42}, "largest_move_of_a_slab_atom_Å": 0.34, "poses_and_their_eV_above_it_on_the_structures_mesh": [["Ni to 2 Si; C to 1 Si; N to 2 Si; O to 1 Si", 0.0], ["Ni to 3 Si; C to 1 Si; N to 2 Si; O to 1 Si", 0.23], ["Ni to 1 Ni and 3 Si; C to 1 Si (×2); N to 1 Si; O to 1 Si", 0.34], ["Ni to 1 Ni and 2 Si; C to 1 Si; N to 1 Si; O to 1 Si", 0.35]], "structure_Å": "Ni1 0.00 0.00 1.25; C2 0.63 -1.94 1.75; C3 1.49 -1.03 2.47; H4 2.56 -0.92 2.32; C5 0.69 -0.21 3.31; H6 1.05 0.62 3.91; C7 -0.68 -0.63 3.21; H8 -1.52 -0.22 3.75; C9 -0.72 -1.67 2.24; H10 -1.62 -2.20 1.93; N11 0.59 1.90 0.76; O12 1.69 2.77 1.36; Si(s) -1.71 -0.21 -0.40; Si(s) 1.48 0.68 -0.40; Si(s) 1.14 -2.69 0.10; Si(s) -0.43 2.90 -0.36; Si(s) 2.67 3.39 0.03"}, "doubts": ["Some of these results are doubtful; see the notes after them."], "notes_on_the_results": {"doubts": ["In DFT 1 of its 5 starts didn't stay whole, and the lowest of those became Ni(cyclo[CCHCHCHCH])N* + O*, so this minimum may be a high and short-lived one, whose energy is no guide to how strongly the face binds it."]}, "run_times": ["a search for a fragment's poses with the learned potential PET-MAD (102 atoms): 1,019 s on 16 vCPUs (AMD EPYC).", "relaxations with a learned potential, and not DFT (102 atoms): 30 s on one shared H100.", "rev-vdW-DF2 relaxation of a slab, 6 runs (90 to 102 atoms): 40 to 529 s each on 16 vCPUs (AMD EPYC).", "rev-vdW-DF2 single point on a slab, with a search for lower electronic states, 3 runs (90 to 102 atoms): 27 to 355 s each on 16 vCPUs (AMD EPYC).", "r²SCAN+rVV10 single point on a slab, with a search for lower electronic states, 2 runs (90 to 102 atoms): 126 to 238 s each on 16 vCPUs (AMD EPYC).", "optB88-vdW single point on a slab, with a search for lower electronic states, 2 runs (90 to 102 atoms): 44 to 80 s each on 16 vCPUs (AMD EPYC).", "RPBE single point on a slab, with a search for lower electronic states, 2 runs (90 to 102 atoms): 29 to 70 s each on 16 vCPUs (AMD EPYC).", "rev-vdW-DF2 force constants of an adsorbate by finite differences in the DFT code, 2 runs (102 atoms): 816 to 843 s each on 16 vCPUs (AMD EPYC)."]}